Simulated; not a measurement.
{"formula": "CdInPSe", "space_group": "R3m", "property": "point defect", "of": {"defect": "P vacancy"}, "method": {"name": "r²SCAN+rVV10 supercell at one k-point, searched from several starting structures in PBEsol, corrected for its size, and set against HSE06's band edges", "program": "VASP 6.6.1, with our DFT code for the band edges and the permittivity, and pydefect 0.10.1 for the correction", "known_error": "Seven anion vacancies' levels were 0.6 eV from measured ones on average; formation energies were 0.5 eV off for Schottky and Frenkel pairs, nearly all in halides, and a like calculation of neutral oxygen vacancies was 0.8 eV off."}, "notes": ["Charges from +3 to −3 were calculated, in a supercell of 48 atoms whose images lie 11.2 Å apart. There, at one mean-value k-point, away from Γ, VASP relaxed 19 defect structures with PBEsol, and then, with r²SCAN+rVV10, the best at each charge that the defect held. A relaxation stops, often at its first step in the second functional, once it is predicted to gain under 4 meV more in the first or 8 meV in the second, and that gain is counted. One that runs out of steps may have up to 50 meV left. The size correction (after Kumagai and Oba) uses a static permittivity of 11.3 to 11.4 by axis."], "caution": "Some of these results are doubtful; see the notes after them.", "values": {"host_band_gap_eV": 1.36, "stable_charges": [3, 1, -1], "further_charges_may_be_stable": true, "transition_levels": [{"charges": "+3/+1", "above_valence_band_eV": 0.32, "below_conduction_band_eV": 1.04}, {"charges": "+1/-1", "above_valence_band_eV": 0.92, "below_conduction_band_eV": 0.45}], "formation_energy_with_fermi_level_at_valence_band_top_eV": {"+3": 0.62, "+2": 1.2, "+1": 1.25, "0": 2.17, "-1": 3.08, "-2": 4.99}, "formation_energy_with_fermi_level_in_mid_gap_eV": 1.93, "growth_for_these_energies": {"favours_the_defect": "most", "chemical_potentials_from_elements_at_0_K_eV": {"P": -0.7}, "in_equilibrium_with": ["the phases into which the crystal would decompose, in its place", "elemental In", "solid InP from the Materials Project"]}, "opposite_growth": {"chemical_potentials_from_elements_at_0_K_eV": {"P": 0.0}, "in_equilibrium_with": ["the phases into which the crystal would decompose, in its place", "elemental P"], "adds_to_formation_energy_eV": 0.7}, "capture_of_a_carrier": {"charge_before": 3, "captures": "electron", "zero_phonon_line_eV": 0.78, "relaxation_energy_eV": 0.65, "mean_phonon_energy_meV": 9, "huang_rhys_factor": 71.1, "classical_barrier_to_nonradiative_capture_eV": 0.01, "emission_peak_if_radiative_eV": null, "emission_width_at_300_K_eV": null}}, "structure": {"cell": {"a": 4.211, "c": 20.953}, "sites": [["Cd", "3a", 0, 0, 0], ["In", "3a", 0, 0, 0.4903], ["P", "3a", 0, 0, 0.1207], ["Se", "3a", 0, 0, 0.6165]], "relaxed_in": "r²SCAN+rVV10", "starting_structure": "a calculated one, made by putting other elements into a structure from the Materials Project or the Crystallography Open Database and relaxing it with the learned potential PET-OMat"}, "ground_state": {"method": "r²SCAN+rVV10", "program": "our DFT code", "energy_above_hull_meV_per_atom": 18, "magnetic_order": "none"}, "notes_on_the_results": {"notes": ["Aligned by the mean electrostatic potential, HSE06's valence-band top lies 0.24 eV below r²SCAN+rVV10's, and its conduction-band bottom 0.17 eV above r²SCAN+rVV10's, whose gap is 0.96 eV with the supercell's settings. Unless it is said below, a deep level stays put while those edges move, so its depth changes by that edge's shift.", "The level (+3/+1) takes more than one electron at once (negative U), and there the charge +2 lies 0.26 eV higher. The level (+1/−1) takes more than one electron at once, but there the charge 0 lies 0.01 eV higher, so near that a negative U isn't shown.", "At a charge of +3, its nearest Cd (at first 2.53 Å away) moves about 0.8 Å outwards, and its 3 nearest In (at first 2.55 Å away) move about 0.65 Å outwards. At a charge of +1, its nearest Cd (at first 2.53 Å away) moves about 0.65 Å inwards, and its 3 nearest In (at first 2.55 Å away) move by up to 0.5 Å outwards and 0.4 Å inwards. At a charge of −1, its nearest Cd (at first 2.53 Å away) moves about 0.5 Å inwards, and its 3 nearest In (at first 2.55 Å away) move about 0.3 Å inwards.", "These energies put the crystal 18 meV per atom above its competing phases of other formulas, which is within the functional's error, so it is taken as level with them, which narrows the chemical potentials' range or fixes them.", "At a charge of +3 the defect can capture an electron from the conduction-band bottom, which frees 0.78 eV. The atoms then move, by 9.5 amu^½ Å in mass-weighted distance, and give 0.65 eV to phonons, so the emission peaks at 0.14 eV. Of that relaxation, 0.06 eV is the correction for the cell's size, mostly for the ions' polarisation beyond it. The motion and its forces are only those within the cell. By the forces that set off that motion, the phonons' mean energy is 9 meV, and so the Huang–Rhys factor is 71. That makes the band 0.18 eV wide at half its height in the cold, and 0.43 eV at 300 K. The two states' parabolas cross 0.01 eV up, which is the classical barrier to capture without light. Any error in HSE06's gap passes into these energies. This capture is at the level (+3/+2), 0.58 eV above the valence-band top and 0.78 eV below the conduction-band bottom. That isn't among the levels above, since the state at a charge of +2 misses being stable by 0.26 eV where it comes nearest. In that state, with one unpaired electron and 40% of the atoms' spin on one In, its nearest Cd (at first 2.53 Å away) moves about 0.65 Å outwards, and its 3 nearest In (at first 2.55 Å away) move by up to 0.6 Å outwards and 0.1 Å inwards. Stiff modes rule the phonons' mean energy, so the Huang–Rhys factor is a lower bound. By these energies so much of what the capture frees goes to phonons that it would hardly give light, so its peak and width are only for information. In our tests in GaN, this method's emission peaks were 0.15 to 0.9 eV too low.", "With the Fermi level at the valence-band top, Se on P's site and a distant vacancy of Se together cost 1.3 eV less, so there this vacancy may turn into such a pair.", "With the Fermi level at the valence-band top, the formation energy is 6.91 eV at a charge of −3. By these runs that charge is never stable, and in a larger cell the defect may not keep it.", "The remaining notes are on the crystal's structure and ground state.", "At its size, the gap in r²SCAN+rVV10 is typically 20 to 40% too narrow, by our tests, and can be under half the real one."]}, "run_times": {"this_property": ["Our DFT code, r²SCAN single point, 2 runs (4 atoms): 6 s (108 k-points) and 8 s (392 k-points) on 4 vCPUs (AMD EPYC).", "Our DFT code, r²SCAN single point with band energies, 5 runs (4 atoms): from 7 s (242 k-points, bands at 12 k-points) to 17 s (242 k-points, bands at 150 k-points) on 4 vCPUs (AMD EPYC), summing to 50 s.", "Our DFT code, HSE06 single point with band energies (4 atoms, 196 k-points, bands at 1 k-point): 36 s on 16 vCPUs (AMD EPYC).", "Our DFT code, r²SCAN DFPT Γ-point phonons, permittivity and Born charges with their ground state (4 atoms, 242 k-points, 1,323-point k-mesh for the density and further k-points of its own for the field's response): 41 s on 16 vCPUs (AMD EPYC).", "pydefect, finite-size charge corrections, 24 runs: 2 to 3 s each on 4 vCPUs, summing to 57 s.", "Its runs, timed or not, include those on the perfect crystal, and any on an element, but not those behind its hull of competing phases."]}}